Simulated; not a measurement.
{"material": "amorphous SiO₂/largely crystalline HfO₂ with an oxide layer of 50% Sr and 50% Zr, at 10.9×10¹⁴ cations/cm²", "family": "thinner and thicker dipole layers between amorphous silica and largely crystalline hafnia", "design": {"dopant": "Zr", "codopant": "Sr", "share": 50, "cations": 12}, "added_cations_1e14_per_cm2": {"Sr": 5.44, "Zr": 5.44}, "method": "Learned potentials made this structure. NEP89 quenched the two films, and PET-MAD relaxed them, and then, with every mass set to 25 u, melted the middle of the stack at 5000 K, held it at 3200 K for 4.5 ps, cooled it to 1400 K in 9 ps and then to 100 K, and relaxed it. r²SCAN at 500 eV (PAW, Γ point, dipole correction) then relaxed it for up to 12 steps, towards 0.12 eV/Å. Atoms tagged 0 stayed where the potentials put them, and those tagged 2 moved as one body. The undoped stacks' and crystalline oxides' values were calculated beforehand in the DFT code, with the same PAW files. A threshold shift is the vacuum step of a blank, which is the same stack with a layer of HfO₂, less this stack's. The blank's layer has as many cations as this one. What HSE06 adds to the blank is taken from a blank with eight. No cell was tested for whether bonds still join the silica to the hafnia.", "check_against_measurements": "At this dose the method failed its check. With La, Al and Y, mean shifts from the blank were 0.37 V off, where predicting no shift gives 0.29, though the three came out in the measured order. From the stack with no layer, which wasn't the check's zero, they were 0.20 V off. The measured values were interpolated or scaled from other doses, and the other elements and quantities are unchecked at this one. Measured with Sr alone, in other stacks: the most negative of five caps of unknown dose (Kirsch et al., Applied Physics Letters, 2008), whose shifts were 0.25 to 0.6 V in size (Sivasubramani et al., VLSI Symposium 2007). No measured shift was compared for Zr.", "limits": "There is no silicon channel, gate metal or fixed charge, and the layer was put at the interface by hand. The potentials have no explicit long-range electrostatics. PET-MAD's energies favour large dipoles more than r²SCAN's do, so it probably exaggerates differences between layers. The slab's free faces can set its gap. The melt's height is fixed by an assumed volume for each oxide, which the added thickness mostly repeats.", "note": "This is one small glass. Its step scatters from glass to glass by 0.6 to 1.2 V, depending on the layer, so only the mean of many is a prediction. A state's shares are as the DFT code divides it among the atoms, and another division would give other shares.", "zero_of_the_shifts": "The blank only adds HfO₂ to HfO₂, which should shift nothing, yet its vacuum step lies 0.41 ± 0.05 V from that of the stack with no layer, for an unknown cause. So the zero of these shifts is unsure by about that much, and those from the blank were mostly more negative than the measured ones.", "threshold_shift_of_all_cells_V": {"mean": -0.906, "standard_error": 0.074, "cells": 127, "mean_from_the_stack_with_no_layer": -0.501}, "r2SCAN": {"vacuum_step_hafnia_less_silica_eV": -0.36, "slab_gap_eV": 4.341, "highest_filled_state_shares": {"O": 0.95, "Si": 0.0, "Hf": 0.03, "Zr": 0.01, "Sr": 0.01}, "lowest_empty_state_shares": {"O": 0.55, "Si": 0.09, "Hf": 0.29, "Zr": 0.04, "Sr": 0.03}, "threshold_shift_V": -1.396, "largest_force_left_eV_per_angstrom": 0.067, "dopants": {"Sr": {"effective_coordination_number": 4.99, "oxygen_bond_angstrom": 2.541, "share_of_its_oxygens_on_Si": 0.27, "share_of_its_oxygens_on_Hf": 0.65}, "Zr": {"effective_coordination_number": 4.61, "oxygen_bond_angstrom": 2.041, "share_of_its_oxygens_on_Si": 0.26, "share_of_its_oxygens_on_Hf": 0.67}}, "Si_O_Si_bridges": 43, "oxygens_on_one_Si": 10, "O_O_bonds": 0}, "structure_from_the_learned_potentials": {"cell_angstrom": [10.5, 10.5, 30.0], "elements": "O O O O O O O O O Si O O Si Si O Si Si Si O O O O O O O Si O O O O O Si O O O O O O O O O O Si Si Si O Si O O O Si O O O Si Si O O Si Si Si O Si O Si Si O O Si O Si Si O Hf O O Hf Hf Hf O O Hf Hf O O O O Hf O O O O Hf Hf Hf Hf Hf O O O O Hf Hf O O O Hf O Hf O O O Hf Hf O O Hf O O Hf O Hf O O O Hf Hf O O O O O O Hf O O O O O O O O O O O Zr O O Sr O O O Sr O O O Zr O O O O Zr O O O Sr Sr Zr O Zr Sr Sr Zr O", "tags": "011011101101010001010010001001110010000111001101111111010001000001001111211122121221111211221111112221122222122211212222221212211111221222121111111111111111111111111111111111", "positions_angstrom": [[2.528, 2.356, 7.579], [2.521, 5.815, 10.42], [9.365, 1.036, 9.977], [9.384, 2.866, 5.306], [2.328, 9.295, 14.317], [0.391, 4.824, 11.682], [8.333, 2.693, 11.894], [5.701, 1.542, 7.964], [2.98, 4.131, 12.38], [1.956, 7.259, 9.836], [9.777, 0.232, 5.576], [0.368, 7.105, 10.281], [1.121, 2.605, 8.353], [8.083, 1.634, 10.711], [4.651, 5.591, 5.037], [5.046, 5.304, 8.191], [5.757, 1.38, 6.352], [9.81, 10.046, 9.541], [10.267, 6.33, 7.392], [7.41, 2.508, 9.538], [6.161, 8.542, 7.694], [0.676, 4.146, 8.197], [0.889, 10.097, 9.797], [8.3, 8.687, 6.025], [2.06, 7.514, 8.177], [2.782, 2.344, 5.961], [1.848, 6.524, 12.97], [6.246, 7.569, 5.251], [6.214, 5.723, 7.159], [9.037, 9.049, 10.54], [2.668, 8.343, 10.792], [9.923, 5.928, 10.872], [2.756, 3.814, 5.273], [6.211, 10.37, 5.877], [5.252, 2.043, 10.76], [10.495, 1.789, 7.512], [9.468, 9.701, 8.031], [2.093, 6.323, 5.868], [4.251, 1.66, 5.738], [2.996, 0.497, 10.84], [1.28, 2.235, 9.904], [6.65, 8.197, 10.366], [6.706, 8.83, 6.197], [8.045, 3.649, 5.893], [1.438, 0.837, 10.74], [4.886, 1.825, 16.331], [3.29, 5.213, 5.855], [7.752, 8.573, 12.774], [3.343, 1.594, 13.632], [4.952, 6.648, 9.143], [2.881, 3.177, 13.744], [5.412, 4.044, 9.134], [4.539, 9.338, 9.48], [8.662, 6.29, 11.8], [1.117, 7.121, 6.906], [3.758, 9.569, 10.9], [1.428, 1.684, 5.312], [7.371, 4.934, 5.065], [9.78, 4.975, 8.158], [2.014, 5.338, 11.908], [6.162, 5.963, 5.554], [6.855, 2.518, 5.916], [9.676, 9.382, 6.46], [8.59, 4.231, 7.333], [10.389, 1.69, 5.88], [5.581, 8.171, 9.136], [3.717, 4.89, 7.385], [0.492, 8.458, 6.215], [7.594, 9.166, 11.258], [9.187, 5.204, 9.631], [5.804, 2.444, 9.313], [8.143, 6.987, 13.231], [3.511, 9.184, 24.963], [2.426, 5.206, 16.61], [0.159, 5.51, 21.314], [6.968, 5.35, 21.375], [1.762, 2.783, 24.533], [1.762, 8.032, 24.531], [1.496, 6.921, 20.701], [7.014, 6.743, 24.9], [0.32, 4.104, 16.974], [3.511, 5.368, 23.433], [5.262, 8.031, 24.532], [7.81, 3.301, 16.674], [7.05, 0.076, 21.387], [5.067, 5.264, 19.313], [6.941, 2.243, 19.894], [0.015, 0.119, 23.432], [0.016, 0.654, 21.211], [8.67, 10.356, 19.329], [0.01, 3.934, 24.957], [5.26, 9.499, 23.144], [3.359, 4.343, 19.672], [5.43, 6.591, 20.699], [8.838, 1.823, 20.367], [1.897, 1.512, 20.842], [8.474, 9.134, 20.811], [3.841, 2.767, 20.822], [0.013, 6.744, 24.9], [3.513, 1.494, 24.906], [1.762, 4.248, 23.141], [9.522, 2.568, 16.274], [1.245, 0.541, 14.21], [8.764, 9.502, 23.14], [1.764, 1.521, 22.951], [8.765, 6.773, 22.945], [8.762, 2.781, 24.526], [0.013, 9.186, 24.957], [0.058, 4.15, 19.01], [7.009, 3.932, 24.953], [5.258, 1.52, 22.945], [7.013, 1.492, 24.896], [8.759, 5.98, 20.678], [3.517, 9.581, 19.274], [5.262, 6.77, 22.948], [8.849, 0.585, 16.504], [5.26, 2.782, 24.527], [8.761, 4.251, 23.138], [8.767, 1.523, 22.944], [0.011, 5.367, 23.431], [1.764, 6.77, 22.948], [7.012, 0.116, 23.431], [3.994, 6.25, 16.415], [3.512, 3.935, 24.959], [1.853, 8.53, 19.619], [7.011, 5.368, 23.431], [3.512, 0.117, 23.437], [10.03, 7.871, 20.729], [1.289, 2.878, 13.861], [2.107, 0.791, 19.001], [1.775, 5.642, 18.996], [3.496, 0.168, 21.268], [1.765, 9.496, 23.139], [8.763, 8.034, 24.528], [7.369, 7.596, 20.335], [3.512, 6.743, 24.903], [0.012, 1.493, 24.903], [5.259, 4.249, 23.137], [4.781, 8.24, 19.875], [7.012, 9.184, 24.956], [9.124, 3.765, 20.461], [3.377, 5.859, 21.221], [5.478, 3.141, 13.364], [1.466, 3.321, 20.211], [0.728, 0.941, 12.173], [0.977, 7.781, 14.325], [9.829, 2.201, 18.549], [7.212, 8.783, 15.791], [4.689, 8.462, 15.539], [1.123, 6.71, 15.963], [4.718, 9.7, 12.17], [4.795, 0.759, 19.001], [0.189, 10.186, 17.989], [9.333, 4.094, 14.631], [6.656, 0.532, 14.024], [7.256, 0.289, 11.277], [5.291, 1.253, 12.787], [3.522, 9.78, 17.268], [9.299, 5.768, 18.779], [10.318, 9.526, 14.491], [9.698, 1.511, 14.355], [3.26, 1.407, 17.201], [1.482, 1.157, 16.124], [3.11, 3.555, 17.808], [9.453, 7.084, 14.156], [6.796, 1.118, 17.647], [5.648, 4.069, 15.62], [9.926, 3.078, 13.163], [6.914, 6.109, 13.719], [8.241, 10.07, 14.842], [6.366, 4.557, 11.782], [9.098, 5.912, 16.316], [5.375, 1.434, 20.776], [3.181, 4.054, 15.063]]}, "structure_after_r2SCAN": {"cell_angstrom": [10.5, 10.5, 30.0], "elements": "O O O O O O O O O Si O O Si Si O Si Si Si O O O O O O O Si O O O O O Si O O O O O O O O O O Si Si Si O Si O O O Si O O O Si Si O O Si Si Si O Si O Si Si O O Si O Si Si O Hf O O Hf Hf Hf O O Hf Hf O O O O Hf O O O O Hf Hf Hf Hf Hf O O O O Hf Hf O O O Hf O Hf O O O Hf Hf O O Hf O O Hf O Hf O O O Hf Hf O O O O O O Hf O O O O O O O O O O O Zr O O Sr O O O Sr O O O Zr O O O O Zr O O O Sr Sr Zr O Zr Sr Sr Zr O", "tags": "011011101101010001010010001001110010000111001101111111010001000001001111211122121221111211221111112221122222122211212222221212211111221222121111111111111111111111111111111111", "positions_angstrom": [[2.528, 2.356, 7.579], [2.564, 5.835, 10.359], [9.42, 1.048, 9.966], [9.384, 2.866, 5.306], [2.429, 9.296, 14.218], [0.452, 4.82, 11.611], [8.321, 2.694, 11.836], [5.701, 1.542, 7.964], [3.083, 4.132, 12.269], [1.982, 7.284, 9.832], [9.777, 0.232, 5.576], [0.396, 7.121, 10.277], [1.121, 2.605, 8.353], [8.103, 1.633, 10.653], [4.651, 5.591, 5.037], [5.046, 5.304, 8.191], [5.757, 1.38, 6.352], [9.866, 10.063, 9.524], [10.267, 6.33, 7.392], [7.463, 2.486, 9.446], [6.161, 8.542, 7.694], [0.676, 4.146, 8.197], [0.956, 10.121, 9.682], [8.3, 8.687, 6.025], [2.06, 7.514, 8.177], [2.782, 2.344, 5.961], [1.926, 6.493, 12.917], [6.246, 7.569, 5.251], [6.214, 5.723, 7.159], [9.132, 9.061, 10.547], [2.689, 8.374, 10.789], [9.961, 5.932, 10.854], [2.756, 3.814, 5.273], [6.211, 10.37, 5.877], [5.348, 2.064, 10.763], [10.495, 1.789, 7.512], [9.468, 9.701, 8.031], [2.093, 6.323, 5.868], [4.251, 1.66, 5.738], [3.079, 0.512, 10.748], [1.314, 2.246, 9.9], [6.742, 8.172, 10.326], [6.706, 8.83, 6.197], [8.045, 3.649, 5.893], [1.516, 0.818, 10.673], [5.005, 1.876, 16.149], [3.29, 5.213, 5.855], [7.797, 8.58, 12.732], [3.424, 1.587, 13.563], [4.978, 6.638, 9.152], [2.97, 3.176, 13.639], [5.44, 4.047, 9.118], [4.601, 9.319, 9.501], [8.696, 6.289, 11.774], [1.117, 7.121, 6.906], [3.811, 9.578, 10.905], [1.428, 1.684, 5.312], [7.371, 4.934, 5.065], [9.78, 4.975, 8.158], [2.079, 5.323, 11.842], [6.162, 5.963, 5.554], [6.855, 2.518, 5.916], [9.676, 9.382, 6.46], [8.59, 4.231, 7.333], [10.389, 1.69, 5.88], [5.626, 8.151, 9.144], [3.717, 4.89, 7.385], [0.492, 8.458, 6.215], [7.665, 9.164, 11.216], [9.198, 5.209, 9.627], [5.848, 2.454, 9.299], [8.202, 7.006, 13.199], [3.637, 9.328, 24.766], [2.488, 5.273, 16.5], [0.281, 5.613, 21.095], [7.086, 5.468, 21.178], [1.888, 2.928, 24.336], [1.888, 8.177, 24.333], [1.627, 7.013, 20.499], [7.14, 6.888, 24.702], [0.436, 4.163, 16.836], [3.637, 5.513, 23.235], [5.388, 8.176, 24.334], [7.936, 3.324, 16.531], [7.196, 0.234, 21.19], [5.198, 5.381, 19.114], [7.048, 2.332, 19.659], [0.142, 0.263, 23.235], [0.14, 0.746, 21.026], [8.774, 10.438, 19.152], [0.136, 4.078, 24.759], [5.387, 9.643, 22.946], [3.501, 4.448, 19.505], [5.557, 6.706, 20.507], [8.923, 1.909, 20.208], [2.019, 1.622, 20.653], [8.616, 9.244, 20.65], [3.968, 2.875, 20.636], [0.139, 6.889, 24.702], [3.639, 1.638, 24.708], [1.889, 4.392, 22.944], [9.657, 2.592, 16.169], [1.348, 0.551, 14.123], [8.89, 9.647, 22.942], [1.89, 1.666, 22.754], [8.891, 6.918, 22.748], [8.888, 2.926, 24.328], [0.139, 9.33, 24.76], [0.163, 4.224, 18.879], [7.135, 4.077, 24.755], [5.385, 1.664, 22.748], [7.139, 1.637, 24.699], [8.873, 6.101, 20.486], [3.649, 9.678, 19.104], [5.388, 6.915, 22.75], [8.99, 0.61, 16.403], [5.386, 2.927, 24.329], [8.887, 4.395, 22.941], [8.894, 1.667, 22.746], [0.138, 5.512, 23.234], [1.891, 6.914, 22.75], [7.138, 0.26, 23.233], [4.068, 6.292, 16.228], [3.638, 4.08, 24.761], [1.992, 8.618, 19.429], [7.137, 5.512, 23.233], [3.638, 0.262, 23.239], [10.168, 7.984, 20.517], [1.376, 2.862, 13.663], [2.22, 0.874, 18.83], [1.91, 5.724, 18.785], [3.627, 0.277, 21.074], [1.891, 9.641, 22.942], [8.889, 8.179, 24.33], [7.489, 7.723, 20.189], [3.638, 6.887, 24.705], [0.138, 1.638, 24.705], [5.386, 4.393, 22.939], [4.943, 8.365, 19.68], [7.139, 9.328, 24.759], [9.218, 3.85, 20.297], [3.509, 5.983, 21.024], [5.506, 3.168, 13.345], [1.604, 3.432, 20.042], [0.798, 0.834, 12.094], [1.071, 7.807, 14.244], [9.958, 2.278, 18.411], [7.34, 8.805, 15.711], [4.79, 8.502, 15.398], [1.18, 6.78, 15.893], [4.759, 9.717, 12.178], [4.885, 0.886, 18.806], [0.322, 10.189, 17.883], [9.466, 4.122, 14.492], [6.788, 0.567, 13.976], [7.292, 0.272, 11.203], [5.39, 1.273, 12.793], [3.65, 9.866, 17.102], [9.417, 5.862, 18.604], [10.432, 9.543, 14.446], [9.801, 1.519, 14.246], [3.383, 1.499, 17.05], [1.577, 1.227, 16.005], [3.269, 3.632, 17.656], [9.534, 7.124, 14.072], [6.904, 1.128, 17.464], [5.684, 4.16, 15.604], [9.987, 3.068, 13.04], [6.977, 6.138, 13.716], [8.38, 10.08, 14.768], [6.372, 4.589, 11.773], [9.152, 5.908, 16.186], [5.498, 1.546, 20.58], [3.204, 4.055, 14.962]]}, "run_times": ["melt and quench of 2 cells with the learned potential PET-MAD, 64 runs (174 atoms): 2,868 to 5,263 s each on 4 vCPUs (AMD EPYC, Intel Xeon).", "r²SCAN relaxation, 127 runs (174 atoms): 126 to 1,047 s each on 16 vCPUs (AMD EPYC, Intel Xeon).", "HSE06 single point, 4 runs (174 atoms): 421 to 773 s each on 16 vCPUs (AMD EPYC)."]}